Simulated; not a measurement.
{"formula": "MgMnV(PO4)2F2", "space_group": "P1", "property": "band gap", "method": {"name": "HSE06, without phonons or spin–orbit coupling", "program": "dft", "known_error": "In our tests on 44 magnetic insulators of 3d metals, HSE06 missed the measured gap, mostly an edge of absorption, by 0.7 eV on average, and was usually too wide."}, "notes": ["Whether the gap is direct is judged in the zone of the magnetic cell, which is twice as large as the crystal's primitive cell and folds its bands.", "HSE06 can hold up moments and open a false gap in a compound that is really a metal, as many with one d electron or a mixed valence are.", "The remaining notes are on the crystal's structure and ground state.", "r²SCAN+U can choose the wrong magnetic order, or give one to a crystal that really has none."], "structure": {"cell": {"a": 5.201, "b": 5.268, "c": 7.288, "alpha": 110, "beta": 104.38, "gamma": 97.52}, "sites": [["Mg", "1a", 0, 0, 0], ["Mn", "1a", 0.6005, 0.9441, 0.346], ["V", "1a", 0.0887, 0.433, 0.8224], ["P", "1a", 0.5346, 0.571, 0.5993], ["P", "1a", 0.6379, 0.3192, 0.0753], ["O", "1a", 0.3257, 0.2278, 0.9755], ["O", "1a", 0.3813, 0.5906, 0.7557], ["O", "1a", 0.455, 0.7752, 0.5], ["O", "1a", 0.4623, 0.2745, 0.4367], ["O", "1a", 0.7291, 0.6212, 0.2226], ["O", "1a", 0.7399, 0.1127, 0.1725], ["O", "1a", 0.7948, 0.2718, 0.9156], ["O", "1a", 0.8433, 0.6671, 0.7273], ["F", "1a", 0.2008, 0.7604, 0.088], ["F", "1a", 0.9712, 0.1202, 0.5791]], "relaxed_in": "r²SCAN+U (U = 1.7 eV on Mn and 1 eV on V)", "starting_structure": "a calculated one from the Materials Project"}, "values": {"band_gap_eV": 2.15, "gap_type": "indirect, but nearly direct", "least_direct_gap_eV": 2.18, "sizes_of_the_largest_moments_within_atomic_spheres_μB": {"Mn": 3.34, "V": 1.46}}, "ground_state": {"method": "r²SCAN+U", "program": "dft", "energy_above_hull_meV_per_atom": 66, "band_gap_eV": 0.68, "magnetic_order": "antiferromagnetic"}, "notes_on_the_results": {"notes": ["The remaining notes are on the crystal's structure and ground state.", "Another structure of this formula, one from the Materials Project in space group P-1, lies 11 meV per atom below the crystal."]}, "run_times": {"this_property": ["HSE06 single point with band energies (30 atoms, 24 k-points, bands at 5 k-points, spin-polarised): 2.1 min on 16 vCPUs (AMD EPYC)."]}}